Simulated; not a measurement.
{"fragment": "CH2CHCHNC", "formula": "C4H4N", "face": "δ-Ni₂Si(100)", "about": "Part of a network of reactions for the thermal atomic layer deposition of Ni2Si on itself. The slab was cut from the crystal at rev-vdW-DF2's lattice (a = 5.016, b = 3.715, c = 7.040 Å), and is 6.9 Å thick, with its lowest 44% of atoms held and Ni outermost. In rev-vdW-DF2 it had the lowest surface energy, by only 1 to 3%, of 57 endings of 9 low-index faces that aren't polar, each in its smallest cell, at chemical potentials midway between those of the film's equilibria with its two neighbouring solids. In rev-vdW-DF2's tests of this slab with Cl, CO and an adatom, a finer k-mesh than the energies' moved an energy of adsorption by up to 0.007 eV (0.5%), a wider cell (where the site was the same) by 0.009 eV (0.7%), and more held layers by 0.07 eV (5.0%), where the percentages are of those energies' mean size. The film is taken to be this form of the crystal, though it may grow in another, or be amorphous.", "method": "Plane-wave PAW DFT. rev-vdW-DF2 made the structures and vibrations, from starts that learned potentials proposed, and r²SCAN+rVV10, optB88-vdW and RPBE are single points on those structures. optB88-vdW is close kin to rev-vdW-DF2, so their agreement shows little, and RPBE has no dispersion, so it binds large fragments too weakly. A star marks what is adsorbed. Each fragment is alone in its cell on a clean face, where a film that grows is crowded and rough. Energies are electronic, with no zero-point energy unless they say so. The slab is Ni48Si24, with its lowest 32 atoms held, in a cell of 1.05 nm² by 22.5 Å, with a dipole correction. Its k-mesh is 2×2 shifted for structures and 3×3 for energies, which are extrapolated from a Gaussian smearing of 0.2 eV. Each energy had a search for lower electronic states. rev-vdW-DF2's also tested for a magnet, and the other methods have spin only where it found one. Free molecules and solids were relaxed in rev-vdW-DF2 too, in cells and meshes of their own, and each method has one cutoff for them and the slab. Atoms count as bonded within 1.22 times the sum of their covalent radii plus 0.1 Å, and hollows of different stacking aren't told apart. Wavenumbers are with the slab held still, so by the reduced mass the stretch of a bond to one of its atoms is too low, by up to about half where that atom is much the lighter.", "search": "The learned potential PET-MAD relaxed 112 starts, which were made by docking it at random sites. It then tried 96 changes to the lowest. Another learned potential relaxed 144 more starts. DFT relaxed 5 of the proposed structures.", "known_errors": ["Against 9 binding energies of H, O and small molecules on Ru, Rh and Ir, derived from measurements, the mean absolute error was 0.33 eV (29% of the mean size) in rev-vdW-DF2, 0.49 (43%) in r²SCAN+rVV10, 0.33 (29%) in optB88-vdW and 0.29 (25%) in RPBE. In rev-vdW-DF2, all of them were too strong. RPBE's error is mostly that of NH₃ and two alkanes, which it binds too weakly or not at all. In rev-vdW-DF2, 7 differences between them of over 0.2 eV (0.61 on average) were 25% off, and 100% had the right sign. So rev-vdW-DF2 missed our pass mark (0.2 eV and 25%, with differences under 50% off and 85% right in sign). Trends between faces are barely tested. No measured case had a halogen, a precursor or a large ligand, or was on Mo or a compound.", "A random 75 early fragments were searched again, about three times as hard and from another seed. In rev-vdW-DF2 that found a state over 0.1 eV lower (3% of a mean formation energy) in 6 of them, by at most 0.8 eV. The larger ones among them had had about 50 to 65 starts on PET-MAD, where later ones have 112."], "first_starts_that_became_something_else_on_PET-MAD": {"cyclo[CCH2CHCHN]*": 2, "cyclo[CH(NC)CH2CH]*": 1}, "formation_energy_eV": {"reaction": "4 CH4(g) + NH3(g) → CH2CHCHNC* + 7.5 H2(g)", "rev-vdW-DF2": 4.82, "r²SCAN+rVV10": 5.39, "optB88-vdW": 4.78, "RPBE": 6.35, "range": "1.57 eV, 29% of their mean size (0.61 eV without RPBE)", "signs": "agree"}, "in_rev-vdW-DF2": {"bonded": "C to 1 Ni (×4)", "bonds_to_the_slab_Å": {"C1–Ni(s)": [1.79], "C3–Ni(s)": [2.08], "C5–Ni(s)": [2.1], "C7–Ni(s)": [2.03]}, "own_bonds_Å": {"C1–N2": 1.19, "N2–C3": 1.4, "C3–H4": 1.09, "C3–C5": 1.42, "C5–H6": 1.09, "C5–C7": 1.45, "C7–H8": 1.1, "C7–H9": 1.1}, "bader_charge_e": -0.38, "bader_charges_e": {"C1": 0.7, "N2": -1.39, "C3": 0.32, "H4": 0.07, "C5": -0.08, "H6": 0.05, "C7": -0.13, "H8": 0.04, "H9": 0.04}, "work_function_eV": {"clean": 4.95, "with_it": 4.6}, "d_band_centre_of_the_bonded_atoms_when_clean_eV": -1.43, "largest_move_of_a_slab_atom_Å": 0.39, "wavenumbers_cm-1": "77 98 151 251 282 334 349 372 393 501 600 682 772 883 903 926 1011 1123 1204 1336 1397 1437 1949 2982 3039 3065 3087", "poses_and_their_eV_above_it_on_the_structures_mesh": [["C to 1 Ni (×4)", 0.0], ["C to 2 Ni; N to 1 Ni; C to 1 Ni (×3)", 0.06], ["C to 1 Ni (×3); C to 1 Si", 0.13], ["C to 1 Ni (×3)", 0.16]], "structure_Å": "C1 0.00 0.00 1.59; N2 -0.83 0.59 2.22; C3 -1.86 1.52 2.14; H4 -2.80 1.21 2.62; C5 -1.59 2.90 1.99; H6 -2.43 3.57 2.22; C7 -0.31 3.52 1.71; H8 -0.23 4.56 2.05; H9 0.58 2.91 1.94; Ni(s) 0.74 -0.57 0.06; Ni(s) -2.06 2.05 0.14; Ni(s) -0.25 3.77 -0.30"}, "run_times": ["a search for a fragment's poses with the learned potential PET-MAD (81 atoms): 922 s on 16 vCPUs (Intel Xeon).", "relaxations with a learned potential, and not DFT (81 atoms): 22 s on one shared H100.", "rev-vdW-DF2 relaxation of a slab, 6 runs (72 to 81 atoms): 23 to 260 s each on 16 vCPUs (AMD EPYC, Intel Xeon).", "rev-vdW-DF2 single point on a slab, with a search for lower electronic states, 4 runs (72 to 81 atoms): 21 to 766 s each on 16 vCPUs (AMD EPYC, Intel Xeon).", "r²SCAN+rVV10 single point on a slab, with a search for lower electronic states, 2 runs (72 to 81 atoms): 89 to 588 s each on 16 vCPUs (AMD EPYC, Intel Xeon).", "optB88-vdW single point on a slab, with a search for lower electronic states, 2 runs (72 to 81 atoms): 32 to 109 s each on 16 vCPUs (AMD EPYC, Intel Xeon).", "RPBE single point on a slab, with a search for lower electronic states, 2 runs (72 to 81 atoms): 26 to 57 s each on 16 vCPUs (AMD EPYC, Intel Xeon).", "rev-vdW-DF2 force constants of an adsorbate by finite differences in the DFT code, 2 runs (81 atoms): 439 to 1,397 s each on 16 vCPUs (Intel Xeon)."]}